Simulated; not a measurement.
{"formula": "CoRh2TeO8", "space_group": "Cmmm", "property": "magnetic moments under pressure", "method": {"name": "r²SCAN+U (U = 2.3 eV on Co), from cells of slightly less and more volume with the shape and atoms relaxed, at 0 K", "program": "dft", "known_error": "In our tests of r²SCAN on three strongly magnetic metals, the net moment's fall with pressure was within 12% of the measured one in two of them, but three times too small in YFe₂, and in 29 crystals whose d ln m/d ln V was 1 or more, another meta-GGA found no magnetic order in half, and typically differed by a factor of two in the rest."}, "notes": ["The values leave out spin–orbit coupling.", "The remaining notes are on the crystal's structure and ground state.", "The magnetic orders were compared without spin–orbit coupling, which is strong on Rh, and can change which is lowest.", "r²SCAN+U can choose the wrong magnetic order, or give one to a crystal that really has none."], "caution": "The crystal's structure or ground state is in some doubt; see the notes after the results.", "values": {"log_moment_slope_with_log_volume": 0.07, "hydrostatic_bulk_modulus_GPa": 195}, "structure": {"cell": {"a": 6.431, "b": 6.476, "c": 6.164}, "sites": [["Co", "2a", 0, 0, 0], ["Rh", "4l", 0, 0.5, 0.245], ["Te", "2d", 0, 0, 0.5], ["O", "4g", 0.3084, 0, 0], ["O", "4h", 0.3029, 0, 0.5], ["O", "8n", 0, 0.1911, 0.2572]], "relaxed_in": "r²SCAN+U (U = 2.3 eV on Co)", "starting_structure": "a calculated one from the Alexandria database"}, "ground_state": {"method": "r²SCAN+U", "program": "dft", "energy_above_hull_meV_per_atom": 55, "magnetic_order": "antiferromagnetic"}, "notes_on_the_results": {"notes": ["With 2% less and more volume (steps of 0.02 in ln V), and the shape and atoms relaxed, in the same magnetic order, the pressure changes by +4.20 and −3.58 GPa, which is a bulk modulus of 195 GPa. Each 1% of volume changes a by 0.45%, b by 0.37% and c by 0.18%.", "The integral of the spin density's size, which is 0.41 μB per atom, changes by −0.13% when squeezed and by +0.16% when stretched, so d ln m/d ln V is 0.07.", "The remaining notes are on the crystal's structure and ground state.", "The crystal comes out as a metal with its U, which suits insulators: a U favours moments, and an order of charges or orbitals that would open a gap can be missed."]}, "run_times": {"this_property": ["r²SCAN+U relaxation in a fixed cell, 8 runs (24 atoms, 384 k-points, spin-polarised): from 49 s to 86 s (both of those: 4 steps) on 16 vCPUs (AMD EPYC), summing to 8.9 min."]}}